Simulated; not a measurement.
{"formula": "WB", "space_group": "I4_1/amd", "property": "Seebeck coefficient against doping and temperature", "of": {"carriers": "electrons"}, "method": {"name": "Boltzmann equation at a constant relaxation time, on r²SCAN's bands with spin–orbit coupling", "program": "The DFT code and BoltzTraP2 26.3.1", "known_error": "In our tests on six undoped semimetals at 300 K, it had the wrong sign in four, and missed the measured coefficients by 9 to 177 μV/K. In later tests with the DFT code on ScAs and WSi₂, whose bands overlap by over 1 eV, it had the right signs, and missed their small coefficients by up to 7 μV/K. Our only test on a doped crystal whose bands overlap by over 0.1 eV in r²SCAN was Cu₃SbSe₄, which is really a semiconductor, and there it missed measured coefficients by up to 340 μV/K."}, "notes": ["Each mass is that of one parabolic band with as many electrons and the same conductivity or Seebeck coefficient. Those are of the electrons alone, and count the undoped crystal's own among them.", "The values without an axis are for grains of all orientations side by side.", "While one sign of carrier conducts, the coefficient depends on how the relaxation time changes with energy, and not on its length. The second set of values has scattering in proportion to the density of states, which in doped crystals missed measurements by more, nearly always falling short, and sometimes had the wrong sign. Among undoped semimetals it had the measured sign in CoSi, NbP, NbAs, TaAs and ScAs, but on r²SCAN's bands not in Fe₂VAl.", "Doping only moves the Fermi level in the static crystal's bands, which is crude at 10²¹ per cm³. Phonon drag and polarons are left out, and whether the crystal can be so doped or so heated isn't calculated."], "caution": "Some of these results are doubtful; see the notes after them.", "values": {"seebeck_coefficient_microvolt_per_K": null}, "structure": {"origin_choice": 2, "cell": {"a": 3.129, "c": 16.891}, "sites": [["W", "8e", 0, 0.25, 0.0719], ["B", "8e", 0, 0.25, 0.2188]], "relaxed_in": "r²SCAN", "starting_structure": "a measured one from the Crystallography Open Database"}, "ground_state": {"method": "r²SCAN", "program": "dft", "energy_above_hull_meV_per_atom": 0, "magnetic_order": "none"}, "notes_on_the_results": {"notes": ["The interpolation misses further points by about 12 meV, which is more than our check allows. So the figures are only a guide, and aren't counted as this crystal's values.", "The undoped crystal's own electrons and holes change the coefficient by 10 μV/K or more up to 10²¹ per cm³ at 300 K, up to 10²¹ at 600 K and up to 10²¹ at 900 K, and the second set's often at heavier doping and lower temperature too. Those values hang on the overlap, and on giving electrons and holes the same relaxation time. r²SCAN can close a real gap.", "The bands have an overlap of 3.45 eV, against an overlap of 3.51 eV without spin–orbit coupling. A narrow gap or an overlap can change much with the method, and these results with it.", "Within 0.3 eV of their bottom, the conduction bands have minima at a point near k = (0.21, 0.14, 0) (4 valleys). Here k is in the reciprocal axes of the conventional cell. Valleys with a barrier of under 15 meV between them count as one.", "BoltzTraP2 interpolated the bands from 829 k-points that symmetry leaves distinct, and misses further points in and around the overlap by about 12 meV.", "If the real crystal has a gap, even HSE06 may leave it too narrow or closed, since the structure was relaxed without one, which can move the bonds that set it.", "The undoped values hang on the overlap, and the coefficient above all on the assumption that electrons and holes have the same relaxation time.", "The highest power factor is sought among the dopings of 10¹⁷ to 10²¹ per cm³ that give the coefficient the carriers' own sign, and leave the Fermi level within 0.5 eV of the overlap. At 300, 600 and 900 K it is still rising at one of those limits. At 300, 600 and 900 K its coefficient is under 100 μV/K in size, so the carriers' own conduction of heat would leave a poor thermoelectric."]}, "run_times": {"this_property": ["r²SCAN+SOC single point with band energies, 4 runs (8 atoms, 675 k-points): from 11 s (bands at 65 k-points) to 19 s (bands at 255 k-points) on 16 vCPUs (AMD EPYC), summing to 66 s.", "BoltzTraP2, band interpolation and Boltzmann transport (8 atoms, 13 bands, 829 irreducible k-points): 48 s on 4 vCPUs (Intel Xeon).", "BoltzTraP2, band interpolation and search for valleys (8 atoms, 13 bands, 829 irreducible k-points): 37 s on 4 vCPUs (Intel Xeon).", "Together these used 23 vCPU-minutes."]}}